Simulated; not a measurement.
{"formula": "Ba2BiAlTe5", "space_group": "Cmc2_1", "property": "large polarons", "method": {"name": "r²SCAN+rVV10, by Fröhlich's model and Feynman's solution of it, from the band masses, the Born charges and the vibrations at Γ, with the response to a field in r²SCAN", "program": "dft", "known_error": "In our tests on six simple semiconductors and halides, the electrons' coupling lay within 20% of the value that follows from measurements in five (listed by Devreese, arXiv:cond-mat/0004497) and was half of it in CuCl (whose measured phonon we took from memory), and holes, edges of d or f bands and compounds of Pb, Bi or Po weren't tested."}, "notes": ["Spin–orbit coupling is left out. Where the edge is made of the p, d or f levels of Bi or Te, it can change a mass severalfold, and the other values change with the mass.", "Masses are in electron masses, at the polar phonons' energy from each band edge, and α is the Fröhlich coupling. The model leaves out short-range forces, which can trap a carrier whatever its α.", "Here k is in the reciprocal vectors of the cell that is given.", "The remaining notes are on the crystal's structure and ground state.", "Without spin–orbit coupling, the gap in r²SCAN+rVV10 of a compound of Pb, Bi or Po can be far wider than the real one, as it is in PbTe and Bi₂Te₃.", "With spin–orbit coupling a gap in r²SCAN+rVV10 is usually too narrow, so it needn't be nearer the real one than the gap without."], "caution": "Some of these results are doubtful; see the notes after them.", "values": {"electron_frohlich_coupling": null, "electron_polaron_binding_meV": null, "electron_polaron_mass_m_e": null, "hole_frohlich_coupling": null, "hole_polaron_binding_meV": null, "hole_polaron_mass_m_e": null, "mean_longitudinal_polar_phonon_meV": null}, "structure": {"cell": {"a": 4.511, "b": 20.167, "c": 14.237}, "sites": [["Ba", "4a", 0, 0.116, 0], ["Ba", "4a", 0, 0.126, 0.3605], ["Bi", "4a", 0, 0.2055, 0.6579], ["Al", "4a", 0, 0.4414, 0.264], ["Te", "4a", 0, 0.0365, 0.6617], ["Te", "4a", 0, 0.2898, 0.0111], ["Te", "4a", 0, 0.3149, 0.3172], ["Te", "4a", 0, 0.3519, 0.679], ["Te", "4a", 0, 0.5042, 0.422]], "relaxed_in": "r²SCAN+rVV10", "starting_structure": "a calculated one from the Alexandria database"}, "ground_state": {"method": "r²SCAN+rVV10", "program": "dft", "energy_above_hull_meV_per_atom": 0, "magnetic_order": "none"}, "notes_on_the_results": {"notes": ["A polar vibration is so soft that the coupling depends on small errors in the forces. The lowest polar one lies at 16 cm⁻¹, and its kinetic energy is 66% Te, 17% Bi and 14% Ba.", "ε∞ is 8.64 and ε₀ is 21.7, and 1/ε∞ − 1/ε₀, as a mean over directions, is 0.0694. The longitudinal polar modes that screen most lie between 6 and 30 meV. One mean stands for them only roughly. Of all this, only ε∞ counts as a value.", "Electrons, at Γ: the conductivity mass is 0.29, and α uses ⟨√m⟩² = 0.35. Summed over the polar modes, α is 1.36, and with a mean phonon of 13 meV the length √(ħ/2mω) is 28.5 Å. The polaron is bound by 18.6 meV, and its mass is 0.39. With the band's anisotropy, the coupling is taken to add to the polaron's mass as α = 1.63 would in a round band. By direction and band, the masses run from about 0.14 to 0.95 or more, so one mass stands for them only roughly. None of these numbers for the electrons counts as a value, since they rest on that soft vibration.", "Holes, at a point near k = (0.21, 1, 0): the conductivity mass is 0.67, and α uses ⟨√m⟩² = 0.67. Summed over the polar modes, α is 1.87, and with a mean phonon of 14 meV the length √(ħ/2mω) is 20.4 Å. The polaron is bound by 26.2 meV, and its mass is 0.95. None of these numbers for the holes counts as a value, since they rest on that soft vibration, and since in r²SCAN+rVV10 another valley, or a flat stretch of the band, lies within 0.05 eV of their edge, and the model leaves that out.", "The lowest vibration at Γ, at 16 cm⁻¹, is too near zero to tell whether the crystal would distort."]}, "run_times": {"this_property": ["r²SCAN+rVV10 finite-difference Γ-point phonons with their ground state (18 atoms, 24 k-points): 35 min on 16 vCPUs (AMD EPYC).", "r²SCAN DFPT permittivity and Born charges with their ground state (18 atoms, 24 k-points, 320-point k-mesh for the field's response in a reduced basis): 10 min on 16 vCPUs (AMD EPYC).", "r²SCAN+rVV10 single point with band energies, 5 runs (18 atoms, 20 k-points): from 37 s (bands at 12 k-points) to 2.2 min (bands at 98 k-points) on 16 vCPUs, summing to 6.2 min.", "Together these used 14 vCPU-hours."]}}